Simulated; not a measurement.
{"formula": "ZrZn3", "space_group": "P6_3/mmc", "property": "Bader charges", "method": {"name": "r²SCAN, with Bader's analysis of the density", "program": "our DFT code", "known_error": "In our tests on over 100 crystals, our DFT code's and VASP's mean charges of an element differed by 0.01 e in the median, and by about 0.3 e at most, in perchlorates, where our DFT code's match a calculation with all the electrons."}, "notes": ["A Bader charge is not an oxidation state: in a salt it's usually smaller, and in an alloy it also counts how the atoms share the space.", "Our own script averages the atoms' charges, and gives any maximum of the density on a bond between two like atoms of a non-metal or metalloid to those atoms.", "Electrons between the atoms, as in an electride, count as an atom's unless the density has a maximum there."], "structure": {"cell": {"a": 5.856, "c": 4.314}, "sites": [["Zr", "2c", "1/3", "2/3", 0.25], ["Zn", "6h", 0.8439, 0.6878, 0.25]], "relaxed_in": "r²SCAN", "starting_structure": "a calculated one from the Open Quantum Materials Database"}, "values": {"mean_charges_e": {"Zr": 1.39, "Zn": -0.46}, "mean_basin_volumes_Å3": {"Zr": 15.1, "Zn": 16.3}}, "ground_state": {"method": "r²SCAN", "program": "our DFT code", "energy_above_hull_meV_per_atom": 0, "magnetic_order": "none"}, "notes_on_the_results": {"notes": ["The remaining notes are on the crystal's structure and ground state.", "The crystal's relaxation began in space group Cmcm with 8 atoms in the primitive cell, and ended within 0.03 Å of the higher symmetry of space group P6_3/mmc."]}, "run_times": {"this_property": ["Our DFT code, r²SCAN single point with Bader charges (8 atoms, 720 k-points): 37 s on 16 vCPUs (AMD EPYC)."]}}